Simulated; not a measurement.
{"formula": "SrCa4Pd", "space_group": "Immm", "property": "electric field gradients and quadrupole couplings", "method": {"name": "r²SCAN", "program": "our DFT code", "known_error": "In our tests on 74 crystals, 83 quadrupole couplings of various elements lay typically 10% from the measured ones, and within 25% four times in five, though small ones can be far off."}, "notes": ["The gradients are for atoms at rest. Vzz is the tensor's principal value of largest size. A coupling is the size of eQVzz/h, for the isotope's tabulated quadrupole moment Q (Stone, IAEA, INDC(NDS)-0833, 2021). A site's number counts its element's sites in the structure's order.", "The gradient at Pd is what is left of large parts that cancel. In our repeats of gradients over 0.3 × 10²¹ V/m² that passed our other checks, our DFT code's and VASP's sizes differed by over a quarter at 3 of 36 sites of Pd and 12 of 55 of Pt."], "caution": "Some of these results are doubtful; see the notes after them.", "structure": {"cell": {"a": 6.629, "b": 7.964, "c": 17.616}, "sites": [["Sr", "4i", 0, 0, 0.2021], ["Ca", "4g", 0, 0.2307, 0], ["Ca", "4j", 0.5, 0, 0.3389], ["Ca", "8l", 0, 0.2485, 0.3955], ["Pd", "4f", 0.2886, 0.5, 0]], "relaxed_in": "r²SCAN", "starting_structure": "a calculated one from the Alexandria database"}, "values": {"sites": {"Sr": {"Vzz_1e21_V_per_m2": 2.26, "asymmetry": 0.55, "isotope": "87Sr", "quadrupole_coupling_size_MHz": 16.7, "highest_NQR_line_MHz": 2.71}, "Ca1": {"Vzz_1e21_V_per_m2": 2.09, "asymmetry": 0.24, "Vzz_axis": "along c", "isotope": "43Ca", "quadrupole_coupling_size_MHz": 2.06, "highest_NQR_line_MHz": 0.439}, "Ca2": {"Vzz_1e21_V_per_m2": 1.05, "asymmetry": 0.12, "Vzz_axis": "along b", "isotope": "43Ca", "quadrupole_coupling_size_MHz": 1.03, "highest_NQR_line_MHz": 0.221}, "Ca3": {"Vzz_1e21_V_per_m2": 2.15, "asymmetry": 0.6, "Vzz_axis": "at 84° to its shortest bond (to Pd)", "isotope": "43Ca", "quadrupole_coupling_size_MHz": 2.13, "highest_NQR_line_MHz": 0.438}, "Pd": {"Vzz_1e21_V_per_m2": 8.02, "asymmetry": 0.53, "isotope": "105Pd", "quadrupole_coupling_size_MHz": 128, "highest_NQR_line_MHz": 36.6}}}, "ground_state": {"method": "r²SCAN", "program": "our DFT code", "energy_above_hull_meV_per_atom": 61, "magnetic_order": "none"}, "notes_on_the_results": {"notes": ["At Sr and Pd, a coarser mesh of k-points may change the gradient by up to a quarter, or by 0.04 × 10²¹ V/m² where it is small."]}, "run_times": {"this_property": ["Our DFT code, r²SCAN single point with electric field gradients, 2 runs (12 atoms): 7 s (200 k-points) and 15 s (432 k-points) on 16 vCPUs (AMD EPYC)."]}}